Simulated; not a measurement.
{"formula": "BaMn3Fe3O11", "space_group": "Cmcm", "property": "a calculation that gave no result", "of": {"calculation": "magnetocrystalline anisotropy", "settings": {"functional": "r2SCAN", "self-consistent": false}}, "method": {"name": "magnetocrystalline anisotropy, for the crystal as relaxed in r²SCAN+U (U = 1.7 eV on Mn and 2.5 eV on Fe)", "program": "dft"}, "notes": ["The remaining notes are on the crystal's structure and ground state.", "In our tests on oxides, the gap in r²SCAN with a U missed measured ones by 0.5 eV on average, and was about as often too wide as too narrow.", "r²SCAN+U can choose the wrong magnetic order, or give one to a crystal that really has none."], "structure": {"cell": {"a": 5.744, "b": 10.237, "c": 13.212}, "sites": [["Ba", "4c", 0, 0.1639, 0.25], ["Mn", "4a", 0, 0, 0], ["Mn", "8d", 0.25, 0.25, 0], ["Fe", "4c", 0, 0.8278, 0.25], ["Fe", "8f", 0, 0.4986, 0.6442], ["O", "4c", 0, 0.646, 0.25], ["O", "8f", 0, 0.1847, 0.5833], ["O", "8f", 0, 0.3209, 0.0779], ["O", "8g", 0.2297, 0.4254, 0.25], ["O", "16h", 0.237, 0.0911, 0.0741]], "relaxed_in": "r²SCAN+U (U = 1.7 eV on Mn and 2.5 eV on Fe)", "starting_structure": "a calculated one from the Materials Project"}, "ground_state": {"method": "r²SCAN+U", "program": "dft", "energy_above_hull_meV_per_atom": 0, "magnetic_order": "ferrimagnetic"}, "notes_on_the_results": {"notes": ["The anisotropy is not settled, since the spins' response to spin–orbit coupling comes out unstable. An unstable response may be the method's fault, or the calculated collinear order may be no minimum.", "The remaining notes are on the crystal's structure and ground state.", "The crystal's relaxation began in space group Cmc2_1 with 36 atoms in the primitive cell, and ended within 0.03 Å of the higher symmetry of space group Cmcm."]}, "run_times": {"this_calculation": ["r²SCAN single point with force-theorem magnetic anisotropy, stopped by an error, 3 runs (36 atoms, 50 k-points, spin-polarised): 2.4 to 6.3 min each on 16 vCPUs (AMD EPYC), summing to 12 min."]}}